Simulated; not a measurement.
{"formula": "AuIn2", "space_group": "Fm-3m", "property": "relaxed structure and ground state", "method": {"name": "r²SCAN", "program": "VASP 6.6.1", "in_general": "The crystal is relaxed with density functional theory in VASP, a plane-wave PAW code, using r²SCAN, a meta-GGA functional, with spin. DFT starts from a learned potential's guess (PET-MAD or PET-OMat) where that lies near the starting structure, and from the starting structure too where the guess goes far. A few collinear magnetic orders are tried wherever a moment survives, and the relaxation keeps the starting symmetry unless such an order lowers it. All this is at 0 K, for perfectly ordered crystals, without zero-point energy, spin–orbit coupling, a Hubbard U or long-range dispersion forces. VASP gives the energies, forces and stresses, and our own optimiser moves the atoms and the cell, with the stress corrected for the finite cutoff."}, "structure": {"cell": {"a": 6.571}, "sites": [["Au", "4a", 0, 0, 0], ["In", "8c", 0.25, 0.25, 0.25]], "relaxed_in": "r²SCAN", "starting_structure": "a measured one from the Crystallography Open Database", "before_relaxation": {"space_group": "Fm-3m", "cell": {"a": 6.502}, "sites": [["Au", "4a", 0, 0, 0], ["In", "8c", 0.25, 0.25, 0.25]]}}, "values": {"volume_Å3_per_atom": 23.65, "density_g_per_cm3": 9.99, "formation_energy_eV_per_atom": -0.31, "cohesive_energy_eV_per_atom": 3.04, "band_gap_eV": 0.0, "magnetic_order": "none"}, "measured": ["Measured at an unlisted temperature: a = 6.502 Å (Wyckoff, Crystal Structures, volume 1, 1963; COD 9009001). The relaxed volume is 3.2% larger."], "notes_on_the_results": {"notes": ["Relaxed AuIn₂: space group Fm-3m, 3 atoms in the primitive cell, 23.65 Å³ per atom, 9.99 g/cm³", "Neighbours: Au has 8 In at 2.85 Å [cube]. In has 4 Au at 2.85 Å and 6 In at 3.29 Å.", "Formation energy: −0.310 eV per atom, from fcc Au (space group Fm-3m) and tetragonal In (space group I4/mmm).", "Magnetism: no moments. No lower state came from starting with parallel spins.", "Band gap (r²SCAN): none, so it is a metal. The density of states at the Fermi level, averaged over about 0.1 eV, is 0.34 per eV per atom."]}, "run_times": {"this_calculation": ["VASP, r²SCAN single point, 3 runs (3 atoms, light settings): from 30 s (7×7×7 k-mesh) to 67 s (7×7×7 k-mesh, spin-polarised) on 4 vCPUs (AMD EPYC), summing to 2.3 min.", "The learned potential PET-OMat, finite-difference Hessian to precondition DFT's relaxation, 2 runs (3 atoms): 9 to 12 s each on 4 vCPUs (Intel Xeon).", "VASP, r²SCAN relaxation, 2 runs (3 atoms): 2.5 min (7×7×7 k-mesh, 4 steps) and 4.3 min (12×12×12 k-mesh, 3 steps) on 4 vCPUs (AMD EPYC).", "VASP, r²SCAN single point with band energies (3 atoms, 9×9×9 k-mesh, bands at 72 k-points): 1.7 min on 4 vCPUs (AMD EPYC).", "Together these used 45 vCPU-minutes."]}}